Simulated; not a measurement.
{"formula": "MnP4O11", "space_group": "P2_1/c", "property": "phonon spectrum", "method": {"name": "harmonic phonons by finite displacements in r²SCAN+U", "program": "The DFT code for the forces and phonopy 4.13 for the interpolation, with our own scripts for the force constants and sums", "known_error": "In our tests of r²SCAN on magnetic insulators, mostly with a U, the highest optical frequency at Γ, without any longitudinal shift, was typically 1% from the measured one and at worst 35% (17 crystals), and the entropy, which lacks the spins' part, up to 22% too low (4)."}, "notes": ["The force constants are from frozen waves at 8 distinct wavevectors, on a superlattice that is at least 10 Å across.", "The LO–TO splitting is from Born charges and ε∞ found by perturbation theory with PBEsol+U, on the crystal as relaxed in PBEsol+U, with a U of 3.9 eV on Mn, so the longitudinal modes and the highest frequency are less sure than the rest.", "The optical frequencies at Γ are without the shift of the longitudinal modes.", "The sums over the modes are given whether or not the crystal survives to each temperature, and leave out anharmonicity, thermal expansion and the spins' part.", "An instability between the calculated wavevectors could be missed, as could a weak one to a uniform strain.", "The Debye temperature is that of a Debye spectrum with the same mean frequency, and can lie far from the usual one, which rests on the sound waves.", "Wavevectors q are in the reciprocal axes of the conventional cell.", "The remaining notes are on the crystal's structure and ground state.", "In our tests on oxides of divalent Mn or Ni, the gap in r²SCAN with a U was mostly too narrow, by up to 1.8 eV.", "r²SCAN+U can choose the wrong magnetic order, or give one to a crystal that really has none."], "caution": "Some of these results are doubtful; see the notes after them.", "structure": {"cell": {"a": 5.497, "b": 22.481, "c": 7.554, "beta": 109.76}, "sites": [["Mn", "4e", 0.003, 0.1133, 0.3707], ["P", "4e", 0.312, 0.0721, 0.8178], ["P", "4e", 0.3346, 0.679, 0.5546], ["P", "4e", 0.4003, 0.6962, 0.9634], ["P", "4e", 0.4033, 0.0335, 0.2057], ["O", "4e", 0.0857, 0.0745, 0.6475], ["O", "4e", 0.1047, 0.656, 0.4088], ["O", "4e", 0.1927, 0.6835, 0.0402], ["O", "4e", 0.2253, 0.0427, 0.3106], ["O", "4e", 0.2384, 0.0458, 0.9841], ["O", "4e", 0.2717, 0.6956, 0.7348], ["O", "4e", 0.3432, 0.5629, 0.2504], ["O", "4e", 0.3545, 0.1633, 0.4829], ["O", "4e", 0.4236, 0.1362, 0.8844], ["O", "4e", 0.4439, 0.5383, 0.6943], ["O", "4e", 0.4706, 0.7335, 0.4979]], "relaxed_in": "r²SCAN+U (U = 1.7 eV on Mn)", "starting_structure": "a calculated one from the Materials Project"}, "values": {"has_imaginary_modes": null, "highest_frequency_cm-1": 1407, "optical_frequencies_at_gamma_cm-1": [29, 38, 47, 51, 51, 53, 55, 61, 63, 78, 78, 88, 88, 89, 94, 98, 99, 100, 105, 108, 111, 113, 116, 117, 117, 131, 132, 133, 137, 138, 142, 143, 144, 149, 160, 160, 167, 170, 176, 177, 178, 183, 191, 199, 201, 206, 209, 212, 216, 225, 232, 234, 241, 247, 257, 258, 265, 267, 271, 279, 280, 280, 287, 287, 301, 304, 309, 310, 311, 315, 317, 318, 329, 333, 346, 349, 351, 367, 370, 375, 380, 382, 382, 388, 393, 397, 399, 399, 401, 403, 406, 415, 421, 429, 434, 434, 436, 441, 449, 452, 459, 463, 468, 470, 473, 474, 478, 495, 496, 500, 501, 513, 519, 520, 523, 532, 536, 542, 543, 564, 566, 575, 580, 584, 586, 620, 621, 642, 642, 661, 674, 676, 681, 728, 732, 736, 742, 751, 764, 764, 772, 773, 774, 779, 779, 922, 937, 937, 953, 953, 1007, 1011, 1019, 1043, 1049, 1058, 1059, 1067, 1072, 1087, 1115, 1115, 1121, 1122, 1131, 1159, 1169, 1170, 1173, 1182, 1185, 1188, 1188, 1288, 1296, 1296, 1297, 1310, 1311, 1315, 1316, 1324, 1324, 1327, 1327, 1338, 1339, 1340, 1341], "highest_longitudinal_frequency_at_gamma_cm-1": 1400, "frequencies_at_zone_boundary_cm-1": {"q = (0, 1/2, 0)": [15, 15, 26, 26, 38, 38, 48, 48, 57, 57, 67, 67, 79, 79, 82, 82, 89, 89, 98, 98, 102, 102, 110, 110, 116, 116, 117, 117, 132, 132, 132, 132, 142, 142, 145, 145, 152, 152, 168, 168, 174, 174, 176, 176, 191, 191, 199, 199, 209, 209, 215, 215, 226, 226, 233, 233, 255, 255, 265, 265, 269, 269, 276, 276, 286, 286, 293, 293, 307, 307, 312, 312, 317, 317, 322, 322, 341, 341, 350, 350, 370, 370, 374, 374, 387, 387, 392, 392, 395, 395, 401, 401, 404, 404, 424, 424, 434, 434, 436, 436, 448, 448, 454, 454, 461, 461, 475, 475, 484, 484, 496, 496, 503, 503, 518, 518, 528, 528, 537, 537, 547, 547, 565, 565, 578, 578, 585, 585, 621, 621, 643, 643, 666, 666, 685, 685, 730, 730, 740, 740, 758, 758, 770, 770, 774, 774, 779, 779, 937, 937, 953, 953, 1004, 1004, 1016, 1016, 1053, 1053, 1058, 1058, 1070, 1070, 1115, 1115, 1117, 1117, 1129, 1129, 1164, 1164, 1178, 1178, 1186, 1186, 1189, 1189, 1296, 1296, 1297, 1297, 1311, 1311, 1316, 1316, 1324, 1324, 1327, 1327, 1339, 1339, 1341, 1341], "q = (0, 0, 1/2)": [41, 41, 49, 49, 54, 54, 56, 56, 69, 69, 70, 70, 88, 88, 90, 90, 99, 99, 109, 109, 110, 110, 116, 116, 122, 122, 128, 128, 138, 138, 140, 140, 142, 142, 152, 152, 158, 158, 160, 160, 170, 170, 174, 174, 178, 178, 188, 188, 197, 197, 201, 201, 233, 233, 246, 246, 254, 254, 263, 263, 271, 271, 274, 274, 288, 288, 291, 291, 307, 307, 311, 311, 316, 316, 339, 339, 341, 341, 352, 352, 366, 366, 370, 370, 373, 373, 383, 383, 396, 396, 398, 398, 406, 406, 419, 419, 420, 420, 435, 435, 460, 460, 467, 467, 472, 472, 484, 484, 486, 486, 490, 490, 499, 499, 519, 519, 522, 522, 529, 529, 539, 539, 564, 564, 566, 566, 585, 585, 638, 638, 639, 639, 670, 670, 681, 681, 731, 731, 736, 736, 755, 755, 767, 767, 777, 777, 779, 779, 927, 927, 934, 934, 966, 966, 1017, 1017, 1052, 1052, 1068, 1068, 1078, 1078, 1085, 1085, 1120, 1120, 1131, 1131, 1164, 1164, 1167, 1167, 1192, 1192, 1198, 1198, 1299, 1299, 1301, 1301, 1322, 1322, 1323, 1323, 1332, 1332, 1335, 1335, 1340, 1340, 1345, 1345], "q = (1/2, 0, 0)": [44, 58, 68, 69, 72, 73, 74, 78, 81, 82, 83, 88, 94, 96, 96, 100, 104, 109, 114, 116, 120, 121, 124, 126, 127, 132, 132, 133, 145, 145, 148, 149, 152, 152, 154, 154, 154, 159, 160, 161, 167, 169, 175, 176, 176, 177, 184, 186, 188, 196, 198, 220, 235, 240, 245, 246, 249, 253, 253, 267, 270, 273, 275, 284, 286, 287, 293, 294, 303, 305, 308, 312, 312, 314, 315, 329, 338, 341, 349, 352, 369, 373, 379, 380, 382, 386, 387, 388, 394, 396, 397, 399, 400, 406, 414, 421, 424, 429, 434, 437, 440, 441, 446, 449, 460, 464, 468, 472, 475, 475, 493, 495, 498, 499, 505, 505, 516, 518, 522, 532, 536, 544, 567, 569, 570, 571, 586, 587, 607, 617, 628, 635, 652, 667, 670, 680, 722, 730, 734, 735, 763, 774, 777, 781, 783, 786, 788, 794, 923, 938, 938, 942, 951, 964, 967, 1005, 1033, 1038, 1040, 1051, 1055, 1062, 1067, 1076, 1112, 1118, 1118, 1131, 1153, 1163, 1166, 1170, 1172, 1173, 1173, 1174, 1283, 1284, 1292, 1294, 1306, 1311, 1317, 1320, 1341, 1341, 1344, 1344, 1385, 1392, 1400, 1407], "q = (0, 1/2, 1/2)": [44, 44, 45, 45, 55, 55, 55, 55, 69, 69, 70, 70, 86, 86, 94, 94, 104, 104, 105, 105, 111, 111, 112, 112, 122, 122, 132, 132, 134, 134, 140, 140, 144, 144, 153, 153, 158, 158, 164, 164, 167, 167, 171, 171, 179, 179, 190, 190, 198, 198, 199, 199, 236, 236, 244, 244, 257, 257, 259, 259, 271, 271, 274, 274, 289, 289, 290, 290, 308, 308, 309, 309, 317, 317, 339, 339, 341, 341, 352, 352, 366, 366, 370, 370, 372, 372, 383, 383, 395, 395, 398, 398, 406, 406, 419, 419, 420, 420, 435, 435, 459, 459, 468, 468, 472, 472, 483, 483, 485, 485, 494, 494, 495, 495, 519, 519, 522, 522, 528, 528, 540, 540, 563, 563, 566, 566, 585, 585, 638, 638, 639, 639, 671, 671, 681, 681, 732, 732, 735, 735, 755, 755, 767, 767, 777, 777, 779, 779, 927, 927, 934, 934, 966, 966, 1017, 1017, 1053, 1053, 1067, 1067, 1078, 1078, 1085, 1085, 1120, 1120, 1131, 1131, 1164, 1164, 1166, 1166, 1192, 1192, 1198, 1198, 1299, 1299, 1301, 1301, 1322, 1322, 1323, 1323, 1332, 1332, 1335, 1335, 1340, 1340, 1345, 1345], "q = (1/2, 1/2, 1/2)": [45, 45, 59, 59, 67, 67, 73, 73, 83, 83, 89, 89, 94, 94, 107, 107, 112, 112, 118, 118, 122, 122, 125, 125, 131, 131, 131, 131, 135, 135, 140, 140, 152, 152, 154, 154, 161, 161, 162, 162, 165, 165, 167, 167, 189, 189, 196, 196, 201, 201, 210, 210, 214, 214, 222, 222, 251, 251, 260, 260, 272, 272, 274, 274, 286, 286, 291, 291, 305, 305, 311, 311, 317, 317, 336, 336, 340, 340, 354, 354, 367, 367, 369, 369, 372, 372, 385, 385, 396, 396, 397, 397, 403, 403, 421, 421, 421, 421, 435, 435, 450, 450, 461, 461, 465, 465, 477, 477, 484, 484, 492, 492, 493, 493, 518, 518, 523, 523, 528, 528, 537, 537, 565, 565, 570, 570, 584, 584, 624, 624, 627, 627, 661, 661, 675, 675, 729, 729, 732, 732, 769, 769, 775, 775, 780, 780, 787, 787, 927, 927, 936, 936, 956, 956, 1001, 1001, 1033, 1033, 1051, 1051, 1070, 1070, 1075, 1075, 1118, 1118, 1126, 1126, 1154, 1154, 1164, 1164, 1175, 1175, 1177, 1177, 1292, 1292, 1293, 1293, 1308, 1308, 1321, 1321, 1342, 1342, 1342, 1342, 1384, 1384, 1394, 1394], "q = (1/2, 0, 1/2)": [47, 47, 57, 57, 64, 64, 76, 76, 83, 83, 91, 91, 96, 96, 106, 106, 110, 110, 116, 116, 123, 123, 125, 125, 130, 130, 132, 132, 134, 134, 140, 140, 152, 152, 156, 156, 160, 160, 161, 161, 166, 166, 167, 167, 188, 188, 197, 197, 199, 199, 210, 210, 216, 216, 226, 226, 243, 243, 266, 266, 270, 270, 274, 274, 287, 287, 291, 291, 305, 305, 312, 312, 315, 315, 336, 336, 339, 339, 354, 354, 367, 367, 370, 370, 372, 372, 385, 385, 395, 395, 398, 398, 403, 403, 420, 420, 422, 422, 435, 435, 452, 452, 457, 457, 471, 471, 476, 476, 483, 483, 487, 487, 498, 498, 517, 517, 522, 522, 528, 528, 536, 536, 567, 567, 568, 568, 584, 584, 624, 624, 627, 627, 661, 661, 675, 675, 729, 729, 732, 732, 769, 769, 776, 776, 780, 780, 787, 787, 927, 927, 936, 936, 956, 956, 1001, 1001, 1032, 1032, 1052, 1052, 1068, 1068, 1076, 1076, 1118, 1118, 1126, 1126, 1154, 1154, 1164, 1164, 1175, 1175, 1177, 1177, 1292, 1292, 1293, 1293, 1308, 1308, 1321, 1321, 1342, 1342, 1343, 1343, 1384, 1384, 1394, 1394], "q = (1/2, 1/2, 0)": [53, 53, 66, 66, 72, 72, 79, 79, 80, 80, 84, 84, 96, 96, 104, 104, 107, 107, 109, 109, 121, 121, 125, 125, 128, 128, 133, 133, 144, 144, 150, 150, 154, 154, 154, 154, 159, 159, 160, 160, 166, 166, 173, 173, 180, 180, 184, 184, 193, 193, 208, 208, 237, 237, 247, 247, 250, 250, 263, 263, 270, 270, 277, 277, 290, 290, 293, 293, 302, 302, 309, 309, 315, 315, 322, 322, 340, 340, 351, 351, 370, 370, 380, 380, 385, 385, 388, 388, 393, 393, 398, 398, 405, 405, 417, 417, 427, 427, 434, 434, 441, 441, 447, 447, 460, 460, 471, 471, 477, 477, 493, 493, 496, 496, 505, 505, 517, 517, 527, 527, 541, 541, 568, 568, 571, 571, 587, 587, 611, 611, 633, 633, 657, 657, 678, 678, 725, 725, 735, 735, 768, 768, 779, 779, 784, 784, 792, 792, 932, 932, 939, 939, 952, 952, 990, 990, 1037, 1037, 1047, 1047, 1056, 1056, 1074, 1074, 1113, 1113, 1126, 1126, 1158, 1158, 1169, 1169, 1173, 1173, 1173, 1173, 1283, 1283, 1293, 1293, 1308, 1308, 1319, 1319, 1341, 1341, 1344, 1344, 1388, 1388, 1404, 1404]}, "dispersion_cm-1": {"(ζ, 0, 0)": {"ζ = 0": [0, 0, 0, 29, 38, 47, 51, 51, 53, 55, 61, 63, 78, 78, 88, 88, 89, "…", 1327, 1327, 1338, 1340, 1341, 1399], "ζ = 1/4*": [34, 36, 51, 57, 58, 62, 68, 73, 73, 77, 83, 84, 87, 88, 92, 93, "…", 1337, 1367, 1376, 1384, 1403], "ζ = 1/2": [44, 58, 68, 69, 72, 73, 74, 78, 81, 82, 83, 88, 94, 96, 96, "…", 1344, 1385, 1392, 1400, 1407]}, "(0, ζ, 0)": {"ζ = 0": [0, 0, 0, 29, 38, 47, 51, 51, 53, 55, 61, 63, 78, 78, 88, 89, 89, "…", 1327, 1327, 1339, 1339, 1340, 1341], "ζ = 1/4*": [7, 13, 20, 24, 36, 46, 48, 48, 55, 57, 63, 70, 76, 79, 85, "…", 1327, 1327, 1339, 1339, 1340, 1341], "ζ = 1/2": [15, 15, 26, 26, 38, 38, 48, 48, 57, 57, 67, 67, 79, 79, 82, 82, 89, 89, 98, 98, 102, 102, 110, 110, 116, 116, 117, 117, 132, 132, "…", 1315, 1315, 1324, 1324, 1327, 1327, 1339, 1339, 1340, 1340]}, "(0, 0, ζ)": {"ζ = 0": [0, 0, 0, 29, 38, 47, 51, 51, 53, 55, 61, 63, 78, 78, 88, 88, 89, "…", 1338, 1338, 1340, 1341, 1343], "ζ = 1/4*": [23, 31, 36, 44, 49, 49, 54, 59, 60, 62, 66, 70, 79, 82, 84, "…", 1338, 1338, 1341, 1342, 1345], "ζ = 1/2": [41, 41, 49, 49, 54, 54, 56, 56, 69, 69, 70, 70, 88, 88, 90, 90, 99, 99, 109, 109, 110, 110, 116, 116, 122, 122, 128, 128, 138, 138, "…", 1323, 1323, 1332, 1332, 1335, 1335, 1340, 1340, 1345, 1345]}}, "density_of_states": {"bin_width_cm-1": 100, "percent_of_modes": [9, 17, 10, 12, 11, 8, 4, 6, 0, 3, 5, 6, 2, 6, 0]}, "mean_frequency_cm-1": 534, "mean_frequency_by_element_cm-1": {"Mn": 192, "P": 636, "O": 528}, "debye_temperature_of_the_mean_frequency_K": 1025, "widest_gap_cm-1": 128, "branch_groups": [{"branches": 94, "range_cm-1": [0, 407], "kinetic_energy_percent": {"O": 72, "P": 16, "Mn": 12}}, {"branches": 28, "range_cm-1": [413, 549], "kinetic_energy_percent": {"O": 70, "P": 30}}, {"branches": 6, "range_cm-1": [563, 587], "kinetic_energy_percent": {"O": 72, "P": 27}}, {"branches": 4, "range_cm-1": [607, 644], "kinetic_energy_percent": {"O": 55, "P": 44}}, {"branches": 4, "range_cm-1": [652, 688], "kinetic_energy_percent": {"P": 52, "O": 48}}, {"branches": 12, "range_cm-1": [722, 794], "kinetic_energy_percent": {"P": 59, "O": 41}}, {"branches": 20, "range_cm-1": [922, 1135], "kinetic_energy_percent": {"O": 81, "P": 19}}, {"branches": 8, "range_cm-1": [1153, 1203], "kinetic_energy_percent": {"O": 78, "P": 22}}, {"branches": 16, "range_cm-1": [1283, 1407], "kinetic_energy_percent": {"O": 57, "P": 43}}], "zero_point_energy_meV_per_atom": 99.4, "vibrational_free_energy_meV_per_atom": {"50 K": 99, "100 K": 98, "200 K": 89, "298 K": 75, "600 K": 2, "1000 K": -145}, "vibrational_entropy_J_per_K_mol_atoms": {"50 K": 1.5, "100 K": 4.7, "200 K": 11.0, "298 K": 16.6, "600 K": 29.4, "1000 K": 40.8}, "isochoric_heat_capacity_J_per_K_mol_atoms": {"50 K": 2.9, "100 K": 6.6, "200 K": 12.0, "298 K": 15.6, "600 K": 21.0, "1000 K": 23.2}, "isochoric_specific_heat_at_298_K_J_per_g_K": 0.701, "mean_on_site_force_constant_N_per_m": {"Mn": 146, "P": 1037, "O": 408}, "rms_displacement_along_one_axis_at_298_K_Å": null, "rms_displacement_along_one_axis_at_0_K_Å": null, "rms_displacement_by_axis_at_298_K_Å": null}, "ground_state": {"method": "r²SCAN+U", "program": "dft", "energy_above_hull_meV_per_atom": 0, "magnetic_order": "ferromagnetic", "kind_of_order_is_decided_in_this_method": false}, "notes_on_the_results": {"notes": ["No mode is imaginary at the wavevectors that were calculated. Between them the interpolation dips to 5i cm⁻¹ in a few modes, which is probably its own error.", "The mode of 15 cm⁻¹ at q = (0, 1/2, 0) is within the calculation's noise of zero, and so might be imaginary.", "The zone's boundary is listed only where a wave doubles the cell. The softest mode there has 54% of its kinetic energy on O, 32% on P and 14% on Mn, and moves the atoms mostly along a. O moves furthest.", "The displacements are unsettled and may be far off, and the sums at 50 to 200 K are less sure than the rest, since they rest on the longest waves, which the interpolation makes too soft.", "The forces are those of its calculated ferromagnetic order at 0 K.", "The dispersion's lines are in the reciprocal axes of the conventional cell, and run from Γ up to the wave that doubles the primitive cell. A point with * is interpolated, which is least sure for the lowest branches, and can make a real mode imaginary. At ζ = 0 the longitudinal modes have their shift for that direction. Here the interpolation may well make the lowest modes too soft. Only the lowest and the highest modes are listed, and … stands for the rest.", "The remaining notes are on the crystal's structure and ground state.", "The magnetic order is undecided, since the lowest states are too close to rank with confidence.", "The gap depends on the order: in r²SCAN+U and on the same k-points, another state, with opposed spins and no net moment, has a gap that is 0.10 eV wider."]}, "run_times": {"this_property": ["r²SCAN+U single point, 433 runs (spin-polarised): from 36 s (64 atoms, 32 k-points) to 7.2 min (128 atoms, 16 k-points) on 16 vCPUs, summing to 18 h.", "PBEsol+U single point, 2 runs (64 atoms, spin-polarised): 22 s (12 k-points) and 58 s (60 k-points) on 16 vCPUs (AMD EPYC).", "PBEsol+U relaxation (64 atoms, 12 k-points, spin-polarised, 10 steps): 59 s on 16 vCPUs (AMD EPYC).", "PBEsol+U single point with band energies, 2 runs (64 atoms, 60 k-points, spin-polarised): 87 s (bands at 27 k-points) and 2.2 min (bands at 68 k-points) on 16 vCPUs (AMD EPYC).", "PBEsol+U DFPT permittivity and Born charges with their ground state (64 atoms, 12 k-points, further k-points of its own for the field's response, spin-polarised): 2.5 min on 16 vCPUs (AMD EPYC).", "phonopy, phonon spectrum and thermal properties from given force constants (64 atoms): 92 s on 4 vCPUs (Intel Xeon).", "phonopy, phonon density of states from given force constants (64 atoms): 8 s on 4 vCPUs (Intel Xeon).", "phonopy, phonon dispersion from given force constants (64 atoms): 5 s on 4 vCPUs (Intel Xeon).", "Together these used 288 vCPU-hours."]}}